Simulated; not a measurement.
{"formula": "GdSc(BO3)2", "space_group": "R-3", "property": "band gap", "method": {"name": "HSE06, without phonons or spin–orbit coupling", "program": "dft", "known_error": "In our tests on 19 crystals other than halides to which it gave over 6 eV, HSE06 missed the measured gap, mostly an edge of absorption, by 0.65 eV on average, and was usually too narrow."}, "notes": ["HSE06 with spin–orbit coupling isn't set up here for magnets.", "Coordinates of k are in the reciprocal axes of the conventional cell.", "The remaining notes are on the crystal's structure and ground state.", "r²SCAN can choose the wrong magnetic order, or give one to a crystal that really has none."], "caution": "The crystal's structure or ground state is in some doubt; see the notes after the results.", "values": {"band_gap_eV": 6.43, "gap_type": "direct", "valence_top_at": "zone-boundary point k = (0, 0.5, 1)", "conduction_bottom_at": "zone-boundary point k = (0, 0.5, 1)", "least_direct_gap_eV": 6.43, "band_gap_with_spin_orbit_eV": null}, "structure": {"cell": {"a": 4.898, "c": 16.097}, "sites": [["Gd", "3a", 0, 0, 0], ["Sc", "3b", 0, 0, 0.5], ["B", "6c", 0, 0, 0.2439], ["O", "18f", 0.0252, 0.2929, 0.2454]], "relaxed_in": "r²SCAN", "starting_structure": "a guess, made by putting other elements into another crystal's structure, and relaxing or resizing it with learned potentials"}, "ground_state": {"method": "r²SCAN", "program": "dft", "energy_above_hull_meV_per_atom": 14, "band_gap_eV": 4.56, "magnetic_order": "ferromagnetic", "kind_of_order_is_decided_in_this_method": false}, "notes_on_the_results": {"notes": ["Both edges belong to the majority spin.", "The remaining notes are on the crystal's structure and ground state.", "The magnetic order is undecided, since the lowest states are too close to rank with confidence.", "The gap depends on the order: in r²SCAN and on the same k-points, another state, with opposed spins and no net moment, has a gap that is 0.08 eV wider."]}, "run_times": {"this_property": ["HSE06 single point with band energies (10 atoms, 4×4×4 k-mesh, bands at 1 k-point, spin-polarised): 14 s on 16 vCPUs (Intel Xeon)."]}}